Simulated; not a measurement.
{"formula": "Co3Mn3Sb2O16", "space_group": "P1", "property": "orbital make-up of the electronic states", "method": {"name": "r²SCAN+U (U = 2.3 eV on Co and 1.7 eV on Mn), with Löwdin's projections of the states", "program": "our DFT code", "known_error": "In our tests on eleven compounds of Cr to Ni, VASP's U, which acts on other orbitals than our DFT code's, gave the d states 1 to 9 points more of the valence edge, in one made the lowest empty state another band's, and moved the d states' centre up by up to 0.4 eV and the anion's p down by up to 0.6 in the five where those were compared, while another choice of orbitals often changes a share by 10 to 60% of itself."}, "notes": ["Our DFT code projects the states on free atoms' orbitals, made orthogonal by Löwdin's method, and our own script averages over energy, so counts and shares are approximate.", "A shell's centre is the mean energy of the middle 80% of its filled states, over all its element's atoms, and its marks are the means around their 10% and 90% points. Its count includes its share of the bonds, so a formally empty shell has one too.", "What a shell has below the lowest energy that is counted, as in the 2s bands of N, O and F, is left out, so its count can be short.", "Energies are from the valence-band top, and states are counted down to −12 eV, or −17 for Sb 5s. A shell may have gaps between its marks, so its centre is a mean and needn't be a level. Weight in a distant band can pull a mark far out, and the centre too.", "The U lowers the filled states of the shell that it acts on and raises the empty ones, so these figures depend on its size.", "The shares of the highest filled and the lowest empty state are means over any states that are degenerate with them. Those within 0.3 eV can differ, since a flatter band nearby can outweigh that state.", "The rest of the states lies in shells that aren't named, such as most elements' outer s, or in no orbital, as between the atoms. Most metals' empty p shells aren't projected on, so their neighbours' counts and shares take in part of that weight.", "These states are calculated without spin–orbit coupling, which would split Sb 5p.", "The remaining notes are on the crystal's structure and ground state.", "In our tests on oxides, the gap in r²SCAN with a U missed measured ones by 0.5 eV on average, and was about as often too wide as too narrow.", "r²SCAN+U can choose the wrong magnetic order, or give one to a crystal that really has none."], "caution": "The crystal's structure or ground state is in some doubt; see the notes after the results.", "structure": {"cell": {"a": 5.662, "b": 5.669, "c": 9.088, "alpha": 89.96, "beta": 89.72, "gamma": 60.03}, "sites": [["Co", "1a", 0, 0, 0], ["Co", "1a", -0.0006, 0.4942, 0.0007], ["Co", "1a", 0.1709, 0.6641, 0.5003], ["Mn", "1a", 0.496, 1, -0.0013], ["Mn", "1a", 0.6647, 0.6655, 0.4987], ["Mn", "1a", 0.6654, 0.1685, 0.4985], ["Sb", "1a", 0.157, 0.1718, 0.7234], ["Sb", "1a", 0.4906, 0.5062, 0.2206], ["O", "1a", 0.147, 0.6762, 0.1138], ["O", "1a", 0.1626, 0.1612, 0.103], ["O", "1a", 0.3139, 0.8628, 0.8781], ["O", "1a", 0.316, 0.3124, 0.8771], ["O", "1a", 0.3511, 0.3487, 0.3768], ["O", "1a", 0.3507, 0.8003, 0.3778], ["O", "1a", 0.502, 0.9978, 0.6118], ["O", "1a", 0.503, 0.4977, 0.6046], ["O", "1a", 0.6665, 0.6738, 0.1129], ["O", "1a", 0.6668, 0.1586, 0.1116], ["O", "1a", 0.7995, 0.35, 0.376], ["O", "1a", 0.8324, 0.8335, 0.3994], ["O", "1a", 0.8349, 0.8343, 0.9021], ["O", "1a", 0.862, 0.3124, 0.8812], ["O", "1a", 0.9893, 0.5126, 0.6142], ["O", "1a", 0.991, 0.9972, 0.6131]], "relaxed_in": "r²SCAN+U (U = 2.3 eV on Co and 1.7 eV on Mn)", "starting_structure": "a calculated one from the Materials Project"}, "values": {"filled_shells": {"Co 3d": {"electrons_per_atom": 7.1, "centre_eV": -2.52, "lower_mark_eV": -5.4, "upper_mark_eV": -0.4}, "Mn 3d": {"electrons_per_atom": 4.8, "centre_eV": -3.97, "lower_mark_eV": -6.1, "upper_mark_eV": -1.4}, "Sb 5s": {"electrons_per_atom": 0.7, "centre_eV": -8.31, "lower_mark_eV": -8.9, "upper_mark_eV": -4.1}, "Sb 5p": {"electrons_per_atom": 1.0, "centre_eV": -5.13, "lower_mark_eV": -6.5, "upper_mark_eV": -2.3}, "O 2p": {"electrons_per_atom": 4.9, "centre_eV": -3.03, "lower_mark_eV": -5.8, "upper_mark_eV": -0.7}}, "shares_within_0.3_eV_of_the_valence_band_top_percent": {"O 2p": 59, "Co 3d": 36, "Mn 3d": 3, "the rest": 1}, "shares_within_0.3_eV_of_the_conduction_band_bottom_percent": {"Co 3d": 61, "O 2p": 31, "Mn 3d": 4, "Sb 5p": 1, "Sb 5s": 1, "the rest": 3}, "shares_of_the_highest_filled_state_percent": {"O 2p": 65, "Co 3d": 28, "Mn 3d": 5, "the rest": 2}, "shares_of_the_lowest_empty_state_percent": {"Co 3d": 79, "O 2p": 16, "Mn 3d": 3, "Sb 5s": 1, "the rest": 2}}, "ground_state": {"method": "r²SCAN+U", "program": "our DFT code", "energy_above_hull_meV_per_atom": 85, "magnetic_order": "antiferromagnetic"}, "notes_on_the_results": {"notes": ["The remaining notes are on the crystal's structure and ground state.", "The crystal's structure is within 0.1 Å of space group Cm.", "The electrons with a U may settle in several states, and this is the lowest that a search found in this cell."]}, "run_times": {"this_property": ["Our DFT code, r²SCAN+U single point with density of states (48 atoms, 45 k-points, 360-point k-mesh for the density of states, spin-polarised): 26 min on 16 vCPUs (AMD EPYC)."]}}